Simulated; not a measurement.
{"formula": "Mg3(BO3)2", "space_group": "Pnnm", "property": "band gap", "method": {"name": "HSE06, without phonons or spin–orbit coupling, but for the values that name the coupling", "program": "dft"}, "notes": ["HSE06's band edges were sought on its k-mesh, at points where the ground state's bands lie at or near their edges, and where its own levels pointed to a narrower gap. So a place that symmetry doesn't fix is usually taken from those bands, and is only rough.", "Coordinates of k are in the reciprocal axes of the conventional cell."], "values": {"band_gap_eV": 7.27, "gap_type": "indirect", "valence_top_at": "near k = (0.43, 0, 0)", "conduction_bottom_at": "Γ", "least_direct_gap_eV": 7.62, "least_direct_gap_at": "Γ", "band_gap_with_spin_orbit_eV": 7.27}, "structure": {"cell": {"a": 4.499, "b": 5.39, "c": 8.41}, "sites": [["Mg", "2a", 0, 0, 0], ["Mg", "4f", 0, 0.5, 0.1867], ["B", "4g", 0.4539, 0.2555, 0], ["O", "4g", 0.2508, 0.6793, 0], ["O", "8h", 0.2019, 0.7044, 0.3609]], "relaxed_in": "r²SCAN", "starting_structure": "a measured one from the Crystallography Open Database"}, "ground_state": {"method": "r²SCAN", "program": "dft", "energy_above_hull_meV_per_atom": 0, "band_gap_eV": 6.19, "magnetic_order": "none"}, "notes_on_the_results": {"notes": ["Spin–orbit coupling doesn't change the gap in r²SCAN on this structure, and so is taken not to change HSE06's."], "on_the_method": {"known_error": "In our tests on 19 crystals other than halides to which it gave over 6 eV, HSE06 missed the measured gap, mostly an edge of absorption, by 0.65 eV on average, and was usually too narrow."}}, "run_times": {"this_property": ["HSE06 single point with band energies (22 atoms, 32 k-points, bands at 1 k-point): 27 s on 16 vCPUs (AMD EPYC).", "r²SCAN+SOC single point with band energies (22 atoms, 48 k-points, with a search for the band edges): 2.3 min on 16 vCPUs (AMD EPYC).", "Together these used 45 vCPU-minutes.", "Of these, the runs added for a study of the band edges with spin–orbit coupling used 37 vCPU-minutes."]}}